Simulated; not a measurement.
{"formula": "ScNiSb", "space_group": "F-43m", "property": "point defect", "of": {"defect": "interstitial H"}, "method": {"name": "r²SCAN supercell at one k-point, searched from several starting structures in PBEsol, corrected for its size, and set against HSE06's band edges", "program": "VASP 6.6.1, with our DFT code for the band edges and the permittivity, and pydefect 0.10.1 for the correction", "known_error": "Hydrogen's levels were 0.07 eV from measured ones on average in eight semiconductors; formation energies were 0.5 eV off for Schottky and Frenkel pairs, nearly all in halides, and a like calculation of neutral oxygen vacancies was 0.8 eV off."}, "notes": ["Charges from +1 to −1 were calculated, in a supercell of 48 atoms whose images lie 10.5 Å apart. There, at one mean-value k-point, away from Γ, VASP relaxed eleven defect structures with PBEsol, and then, with r²SCAN, the best at each charge that the defect held. A relaxation stops, often at its first step in the second functional, once it is predicted to gain under 4 meV more in the first or 8 meV in the second, and that gain is counted. One that runs out of steps may have up to 50 meV left. The size correction (after Kumagai and Oba) uses a static permittivity of 21.", "H₂ is taken as no richer than at 1000 K and 1 bar, and all else is at 0 K."], "caution": "Some of these results are doubtful; see the notes after them.", "structure": {"cell": {"a": 6.077}, "sites": [["Sc", "4a", 0, 0, 0], ["Ni", "4c", 0.25, 0.25, 0.25], ["Sb", "4b", 0.5, 0.5, 0.5]], "relaxed_in": "r²SCAN", "starting_structure": "a calculated one from the Materials Project"}, "values": {"host_band_gap_eV": 0.39, "stable_charges": [1, -1], "further_charges_may_be_stable": true, "transition_levels": [{"charges": "+1/-1", "above_valence_band_eV": 0.33, "below_conduction_band_eV": 0.06}], "formation_energy_with_fermi_level_at_valence_band_top_eV": {"+1": 1.5, "-1": 2.16}, "formation_energy_with_fermi_level_in_mid_gap_eV": 1.7, "growth_for_these_energies": {"favours_the_defect": "most", "chemical_potentials_from_elements_at_0_K_eV": {"H": -0.71}, "in_equilibrium_with": ["H₂ gas at 1000 K and 1 bar"]}}, "ground_state": {"method": "r²SCAN", "program": "our DFT code", "energy_above_hull_meV_per_atom": 0, "magnetic_order": "none"}, "notes_on_the_results": {"notes": ["Aligned by the mean electrostatic potential, HSE06's valence-band top lies 0.04 eV below r²SCAN's, and its conduction-band bottom 0.01 eV above r²SCAN's, whose gap is 0.34 eV with the supercell's settings. These values leave out spin–orbit coupling, which narrows the ground state's gap by 0.03 eV. Unless it is said below, a deep level stays put while those edges move, so its depth changes by that edge's shift.", "The level (+1/−1) takes more than one electron at once, but there the charge 0 lies 0.04 eV higher by a hydrogen-like estimate, so near that a negative U isn't shown.", "At a charge of +1, it has 1 Ni at 1.52 Å. At a charge of −1, it has 4 Sc at 2.42 to 2.50 Å and 4 Sb at 2.68 to 2.73 Å.", "The level (+1/−1) lies so near the conduction-band bottom that the charge −1 may not be stable. Only its likeliest places were calculated, so a lower one may have been missed. Only the nearest neighbours are listed, so longer bonds may be left out.", "The remaining notes are on the crystal's structure and ground state.", "Without spin–orbit coupling, a narrow gap in r²SCAN of a compound of Sb, Te, Hg or Tl can be too wide as well as too narrow."]}, "run_times": {"this_property": ["Our DFT code, r²SCAN single point (3 atoms, 6×6×6 k-mesh): 3 s on 4 vCPUs (Intel Xeon Platinum 8488C).", "Our DFT code, HSE06 single point with band energies (3 atoms, 7×7×7 k-mesh, bands at 2 k-points): 16 s on 16 vCPUs (AMD EPYC).", "Our DFT code, r²SCAN single point with band energies (3 atoms, 7×7×7 k-mesh, bands at 4 k-points): 9 s on 4 vCPUs (AMD EPYC).", "Our DFT code, r²SCAN DFPT Γ-point phonons, permittivity and Born charges with their ground state (3 atoms, 7×7×7 k-mesh, further k-points of its own for the field's response): 14 s on 4 vCPUs (AMD EPYC).", "pydefect, finite-size charge corrections, 11 runs: 2 to 4 s each on 4 vCPUs, summing to 29 s.", "Its runs, timed or not, include those on the perfect crystal, and any on an element, but not those behind its hull of competing phases."]}}